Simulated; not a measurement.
{"formula": "Yb4OCl6", "space_group": "P6_3mc", "property": "refractive index and optical absorption", "method": {"name": "r²SCAN with spin–orbit coupling, by independent particles, with the shift that would give HSE06's gap without the coupling, and without excitons, local fields or phonons", "program": "dft", "known_error": "We have no test on compounds of ytterbium, and in our tests on 54 other crystals with direct gaps over 1.2 eV, it missed the refractive index measured below the gap by 3% on average."}, "notes": ["Each transition is smeared by 0.1 eV, which limits how well an onset is placed.", "HSE06 puts ytterbium's filled 4f levels too high, so a gap that starts from them is too narrow, and far too narrow with the coupling.", "The remaining notes are on the crystal's structure and ground state.", "r²SCAN binds trivalent Yb too weakly, by about 0.6 eV for each Yb atom beyond its usual error, and divalent YbCl₂ by 0.4, in our tests against measurement.", "r²SCAN puts ytterbium's filled 4f states too high, so the real gap may be much wider than r²SCAN's.", "With spin–orbit coupling a gap in r²SCAN is usually too narrow, so it needn't be nearer the real one than the gap without."], "caution": "Some of these results are doubtful; see the notes after them.", "structure": {"cell": {"a": 9.051, "c": 6.819}, "sites": [["Yb", "2b", "1/3", "2/3", 0], ["Yb", "6c", 0.1976, 0.8024, 0.4334], ["O", "2b", "1/3", "2/3", 0.3256], ["Cl", "6c", 0.1384, 0.8616, 0.0464], ["Cl", "6c", 0.4643, 0.5357, 0.7213]], "relaxed_in": "r²SCAN", "starting_structure": "a calculated one from the Materials Project"}, "values": {"refractive_index_at_long_wavelengths": 1.98, "electronic_permittivity": 3.93, "refractive_index_at_589_nm": 2.07, "refractive_index_at_589_nm_by_polarisation": {"across c": 2.06, "along c": 2.1}, "birefringence_at_long_wavelengths": 0.035, "birefringence_at_589_nm": 0.047, "abbe_number": null, "onset_of_direct_absorption_at_1_per_μm_eV": 3.06, "onset_above_band_gap_eV": 0.53, "onset_of_direct_absorption_at_10_per_μm_eV": 3.28, "direct_absorption_at_589_nm_per_μm": 0, "efficiency_of_an_ideal_solar_cell_0.5_μm_thick_by_direct_absorption_percent": 5.3}, "ground_state": {"method": "r²SCAN", "program": "dft", "energy_above_hull_meV_per_atom": 0, "magnetic_order": "none"}, "notes_on_the_results": {"notes": ["The shift to HSE06's gap, of 2.07 eV, is probably set by d or f levels. It would then be false for the other transitions, and this spectrum far from the real one.", "Every transition is moved up by 2.07 eV, which without the coupling would make the least direct gap 3.04 eV, as in HSE06. The coupling narrows r²SCAN's least direct gap by 0.51 eV, to 0.46 eV, which the shift makes 2.53 eV. It narrows r²SCAN's band gap by 0.49 eV, and the same change turns the 3.02 eV in HSE06 into 2.52 eV.", "Direct absorption that is under 1 per μm, but can still matter in a thick piece, begins at the least direct gap of 2.53 eV.", "The polarisations' onsets lie close together: their spread, from where one reaches 1 per μm to where all do, is 0.01 eV.", "Up to 10 eV, the mean ε₂, smoothed by 0.1 eV, has a peak of 2.6 at 3.5 eV.", "The mean index rises by 0.0979 from 656 to 486 nm, for an Abbe number of 11.0, which doesn't count, since the crystal absorbs at or near those wavelengths.", "Sunlight (AM1.5G) offers 5.9 mA/cm² above the band gap of 2.52 eV, of which a film 500 nm thick on a mirror, with no reflection at its front, absorbs 2.6. With only the radiative loss of a perfect absorber with that gap, a film's efficiency would be 5.3%. That is as uncertain as the absorption near the edge.", "Without the coupling, by the same functional and shift, absorption would reach 1 per μm at 3.62 eV, which is 0.60 eV above its band gap of 3.02 eV; the index at 589 nm would be 2.00; the Abbe number would be 17.9; a film's efficiency would be 1.2%.", "The shift exceeds the unshifted direct gap with the coupling, so the strength of the absorption near the edge is uncertain. r²SCAN misplaces the f levels of Yb, so the transitions from or to them are unreliable.", "HSE06's own gap with the coupling is 2.41 eV, where this spectrum takes 2.52.", "The remaining notes are on the crystal's structure and ground state.", "The ground state's band edges weren't searched for again with spin–orbit coupling, so its gap with that may be too wide."]}, "run_times": {"this_property": ["HSE06 single point with band energies (22 atoms, 36 k-points, bands at 2 k-points): 5.2 min on 16 vCPUs (AMD EPYC).", "r²SCAN+SOC single point with band energies (22 atoms, 36 k-points, with a search for the band edges over many further k-points): 42 s on 16 vCPUs (AMD EPYC).", "r²SCAN+SOC single point with independent-particle optics (22 atoms, 96 k-points, 2,592-point k-mesh for the optics, 262 empty bands): 2.0 h on 32 vCPUs (Intel Xeon).", "r²SCAN single point with independent-particle optics (22 atoms, 96 k-points, 2,592-point k-mesh for the optics, 275 bands): 3.9 min on 16 vCPUs (AMD EPYC).", "r²SCAN single point with independent-particle optics (22 atoms, 80 k-points, 275 bands, k·p interpolation between the k-points): 2.5 min on 4 vCPUs (AMD EPYC).", "Together these used 67 vCPU-hours."]}}